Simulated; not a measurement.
{"formula": "Ag2HgGeTe2S2", "space_group": "Fmm2", "property": "electric field gradients and quadrupole couplings", "method": {"name": "r²SCAN+rVV10", "program": "dft", "known_error": "These runs use's own PAW data, which differ from the ground state's."}, "notes": ["The gradients are for atoms at rest. Vzz is the tensor's principal value of largest size. A coupling is the size of eQVzz/h, for the isotope's tabulated quadrupole moment Q (Stone, IAEA, INDC(NDS)-0833, 2021).", "Spin–orbit coupling is left out, which can move the gradients at and beside Hg and Te. In our tests it moved some heavy elements' by next to nothing, and Bi's in Bi₂Se₃ by over half.", "We haven't compared a gradient at Hg with measurement, so the known error doesn't cover it.", "The remaining notes are on the crystal's structure and ground state.", "r²SCAN+rVV10 puts Cu's and Ag's filled d levels too high, so such a compound's gap is typically 0.6 to 1.1 eV too narrow, and can close."], "caution": "Some of these results are doubtful; see the notes after them.", "values": {"sites": {"Ag": {"Vzz_1e21_V_per_m2": 6.12, "asymmetry": 0.43}, "Hg": {"Vzz_1e21_V_per_m2": -23.5, "asymmetry": 0.54, "Vzz_axis": "along b", "isotope": "201Hg", "quadrupole_coupling_size_MHz": 220, "highest_NQR_line_MHz": 115}, "Ge": {"Vzz_1e21_V_per_m2": -1.53, "asymmetry": 0.97, "isotope": "73Ge", "quadrupole_coupling_size_MHz": 7.27, "highest_NQR_line_MHz": 1.11}, "Te": {"Vzz_1e21_V_per_m2": -50.6, "asymmetry": 0.71}, "S": {"Vzz_1e21_V_per_m2": 12.3, "asymmetry": 0.04, "isotope": "33S", "quadrupole_coupling_size_MHz": 20.7, "highest_NQR_line_MHz": 10.4}}}, "structure": {"cell": {"a": 8.329, "b": 8.748, "c": 11.895}, "sites": [["Ag", "8b", 0.25, 0.25, 0], ["Hg", "4a", 0, 0, 0.2274], ["Ge", "4a", 0, 0, 0.7073], ["Te", "8c", 0, 0.2281, 0.8454], ["S", "8d", 0.2225, 0, 0.6]], "relaxed_in": "r²SCAN+rVV10", "starting_structure": "a calculated one from the Open Quantum Materials Database"}, "ground_state": {"method": "r²SCAN+rVV10", "program": "dft", "energy_above_hull_meV_per_atom": 71, "magnetic_order": "none"}, "notes_on_the_results": {"notes": ["At Ag, Ge, Te and S, a coarser mesh of k-points may change the gradient by up to a quarter, or by 0.04 × 10²¹ V/m² where it is small.", "Where the asymmetry is near 1, Vzz's sign and axis say little."]}, "run_times": {"this_property": ["r²SCAN+rVV10 single point with electric field gradients (8 atoms, 2,025 k-points): 4.7 min on 4 vCPUs (Intel Xeon).", "r²SCAN+rVV10 single point with electric field gradients on a coarser k-mesh as a check (8 atoms, 972 k-points): 1.9 min on 4 vCPUs (Intel Xeon).", "Together these used 26 vCPU-minutes."]}}